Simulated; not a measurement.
{"formula": "Rb3BiS3", "space_group": "P2_13", "property": "electric field gradients and quadrupole couplings", "method": {"name": "r²SCAN+rVV10", "program": "dft", "known_error": "In our tests on 74 crystals, 83 quadrupole couplings of various elements lay typically 10% from the measured ones, and within 25% four times in five, though small ones can be far off."}, "notes": ["The gradients are for atoms at rest. Vzz is the tensor's principal value of largest size. A coupling is the size of eQVzz/h, for the isotope's tabulated quadrupole moment Q (Stone, IAEA, INDC(NDS)-0833, 2021, and for Bi arXiv:2503.19488). A site's number counts its element's sites in the structure's order. The gradients are calculated with harder PAW data than usual, which can change the gradients at elements other than Bi by about a tenth.", "Spin–orbit coupling is left out, which can move the gradients at and beside Bi. In our tests it moved some heavy elements' by next to nothing, and Bi's in Bi₂Se₃ by over half.", "The remaining notes are on the crystal's structure and ground state.", "Without spin–orbit coupling, the gap in r²SCAN+rVV10 of a compound of Pb, Bi or Po can be far wider than the real one, as it is in PbTe and Bi₂Te₃.", "With spin–orbit coupling a gap in r²SCAN+rVV10 is usually too narrow, so it needn't be nearer the real one than the gap without."], "structure": {"cell": {"a": 9.761}, "sites": [["Rb", "4a", 0.0681, 0.0681, 0.0681], ["Rb", "4a", 0.3116, 0.3116, 0.3116], ["Rb", "4a", 0.8213, 0.8213, 0.8213], ["Bi", "4a", 0.5341, 0.5341, 0.5341], ["S", "12b", 0.0025, 0.2141, 0.3933]], "relaxed_in": "r²SCAN+rVV10", "starting_structure": "a calculated one from the Open Quantum Materials Database"}, "values": {"sites": {"Rb1": {"Vzz_1e21_V_per_m2": -1.5, "asymmetry": 0.0, "isotope": "87Rb", "quadrupole_coupling_size_MHz": 4.83, "highest_NQR_line_MHz": 2.41}, "Rb2": {"Vzz_1e21_V_per_m2": -2.71, "asymmetry": 0.0, "isotope": "87Rb", "quadrupole_coupling_size_MHz": 8.73, "highest_NQR_line_MHz": 4.37}, "Rb3": {"Vzz_1e21_V_per_m2": 0.8, "asymmetry": 0.0, "isotope": "87Rb", "quadrupole_coupling_size_MHz": 2.58, "highest_NQR_line_MHz": 1.29}, "Bi": {"Vzz_1e21_V_per_m2": -36.5, "asymmetry": 0.0, "Vzz_axis": "along ⟨111⟩", "isotope": "209Bi", "quadrupole_coupling_size_MHz": 372, "highest_NQR_line_MHz": 62.0}, "S": {"Vzz_1e21_V_per_m2": 13.8, "asymmetry": 0.14, "isotope": "33S", "quadrupole_coupling_size_MHz": 23.2, "highest_NQR_line_MHz": 11.7}}}, "ground_state": {"method": "r²SCAN+rVV10", "program": "dft", "energy_above_hull_meV_per_atom": 0, "magnetic_order": "none"}, "notes_on_the_results": {"notes": ["Among the atoms of Bi, Vzz lies along 4 different directions.", "By Löwdin's projections, Bi's p orbital along the axis of Vzz holds 0.98 electrons, and the two across it 0.76 each on average. These counts move charge from anions to cations, so they compare only between sites with like neighbours, and to about 0.03 electron. In our tests such counts followed large changes of a gradient, but not always those of about 10%."]}, "run_times": {"this_property": ["r²SCAN+rVV10 single point with electric field gradients (28 atoms, 54 k-points, 800 eV cutoff): 98 s on 16 vCPUs (Intel Xeon).", "r²SCAN+rVV10 single point (28 atoms, 54 k-points): 30 s on 16 vCPUs (Intel Xeon).", "Together these used 34 vCPU-minutes."]}}